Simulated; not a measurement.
{"formula": "MgScGaO4", "space_group": "Imma", "property": "doping limits", "method": {"name": "r²SCAN supercells of the charged native defects, at one k-point, corrected for their size, and set against HSE06's band edges", "program": "VASP 6.6.1, with our DFT code for the band edges and the permittivity, and pydefect 0.10.1 for the correction", "known_error": "Where two crystals' limits differed by 0.75 eV or more, the one with the lower value had reached the higher measured carrier density in 26 of 26 p-type pairs, mostly against three oxides, and 36 of 47 n-type ones, and in wide gaps the limits can be too hopeful by 0.7 eV or more."}, "notes": ["The limits are from vacancies of Mg, Sc, Ga and O; interstitial Mg, Sc, Ga and O; the antisites O on Mg, O on Sc, O on Ga, Mg on O, Sc on O, Sc on Mg, Ga on O, Ga on Mg, Mg on Sc, Mg on Ga and Ga on Sc. Net charges are in brackets, with any spin. With its electrons paired, each is taken at its usual charges, or, if it has none, at growing charges of both signs, up to one that is too great for it, and beyond 4 only as far as its ions' full charges lead. Unpaired electrons are tried where one of those states has a level for them. A listed state needn't be the defect's stable one anywhere in the gap, and at a high charge may include carriers that the host traps beside it. The supercell has 84 atoms, and its images lie 10.3 Å apart. There, at one mean-value k-point, away from Γ, VASP relaxed 138 defect structures with PBEsol, and then, with r²SCAN, each defect's best at each charge that it held. A relaxation stops, often at its first step in the second functional, once it is predicted to gain under 4 meV more in the first or 8 meV in the second, and that gain is counted. One that runs out of steps may have up to 50 meV left. The size correction (after Kumagai and Oba) uses a static permittivity of 11.2 to 12.2 by axis.", "A limit is the Fermi level at which the first of these native defects costs nothing, and says nothing of whether a dopant dissolves or is shallow.", "The remaining notes are on the crystal's structure and ground state.", "The gap in r²SCAN is typically 20 to 30% too narrow, by our tests."], "caution": "Some of these results are doubtful; see the notes after them.", "values": {"host_band_gap_eV": 4.78, "p_type_limit_above_valence_band_eV": 1.78, "n_type_limit_below_conduction_band_eV": 1.17, "growth_for_these_limits": "the best for each doping"}, "structure": {"cell": {"a": 5.943, "b": 6.068, "c": 8.454}, "sites": [["Mg", "4c", 0.25, 0.25, 0.25], ["Sc", "4a", 0, 0, 0], ["Ga", "4e", 0, 0.25, 0.6293], ["O", "8h", 0, 0.007, 0.2468], ["O", "8i", 0.2435, 0.25, 0.0031]], "relaxed_in": "r²SCAN", "starting_structure": "a calculated one from the Alexandria database"}, "ground_state": {"method": "r²SCAN", "program": "our DFT code", "energy_above_hull_meV_per_atom": 36, "magnetic_order": "none"}, "notes_on_the_results": {"notes": ["Aligned by the mean electrostatic potential, HSE06's valence-band top lies 0.77 eV below r²SCAN's, and its conduction-band bottom 0.38 eV above r²SCAN's, whose gap is 3.63 eV with the supercell's settings. The chemical potentials are bounded by the crystal's competing phases, calculated in our DFT code with r²SCAN at 0 K, and by O₂ at 1000 K and 1 bar, with free energies from CODATA and the NIST-JANAF tables. Any lower form of its own formula is ignored. These energies put the crystal 36 meV per atom above its competing phases of other formulas, so it is taken as level with them, which narrows the chemical potentials' range or fixes them.", "p-type limit: 1.78 eV, counted from the valence-band top into the gap. With the Fermi level there, Ga on Mg (+) costs nothing. This is with chemical potentials, counted from the elements at 0 K, of −4.85 eV for Mg, −7.99 eV for Sc, −3.75 eV for Ga and −1.10 eV for O, in equilibrium with O₂ gas at 1000 K and 1 bar, solid MgO from the Materials Project, solid Sc₂O₃ from the Materials Project and solid MgGa₂O₄ from OQMD. The limit depends on how stable solid MgGa₂O₄ really is, for which only a predicted structure was used.", "In that growth, with the Fermi level at the valence-band top, the formation energies, in the order in which the donors would pin it, are −1.78 eV for Ga on Mg (+), −1.76 eV for Sc on Mg (+), −1.33 eV for the O vacancy (2+), −1.94 eV for Mg on O (4+), −0.96 eV for interstitial Mg (2+), −1.34 eV for interstitial Ga (3+), −1.87 eV for Ga on O (5+), −1.34 eV for Sc on O (5+), −0.58 eV for interstitial Sc (3+), 0.02 eV for Ga on O (4+, spin 1/2), 0.61 eV for Sc on O (4+, spin 1/2), 0.74 eV for Mg on O (3+, spin 1/2), 1.05 eV for Ga on O (3+), 2.20 eV for Sc on O (3+), 1.97 eV for interstitial Ga (2+, spin 1/2), 2.82 eV for Mg on O (2+), 3.05 eV for interstitial Sc (2+, spin 1/2), 1.56 eV for the O vacancy (+, spin 1/2), 4.48 eV for Ga on O (2+, spin 1/2), 4.77 eV for O on Mg (2+), 5.33 eV for O on Sc (2+, spin 3/2), 5.99 eV for Sc on O (2+, spin 1/2), 4.52 eV for interstitial Ga (+), 4.90 eV for O on Mg (+, spin 1/2), 5.80 eV for O on Sc (+, spin 1), 6.07 eV for O on Ga (+), 7.77 eV for Ga on O (+) and 10.12 eV for Sc on O (+). Ga on Mg (+) has 6 O at 2.03 Å, where Mg had 6 O at 2.09 Å.", "n-type limit: 1.17 eV, counted from the conduction-band bottom into the gap. With the Fermi level there, Mg on Sc (−) costs nothing. This is with chemical potentials, counted from the elements at 0 K, of −2.34 eV for Mg, −4.24 eV for Sc, 0.00 eV for Ga and −3.60 eV for O, in equilibrium with elemental Ga, solid MgO from the Materials Project, solid Sc₂O₃ from the Materials Project and solid MgGa₂O₄ from OQMD. The limit depends on how stable solid MgGa₂O₄ really is, for which only a predicted structure was used.", "In that growth, with the Fermi level at the conduction-band bottom, the formation energies, in the order in which the acceptors would pin it, are −1.17 eV for Mg on Sc (−), −0.78 eV for Mg on Ga (−), 0.05 eV for the Mg vacancy (2−), 0.45 eV for the Sc vacancy (3−), 1.31 eV for the Ga vacancy (3−), 3.30 eV for O on Mg (4−), 4.47 eV for O on Sc (5−), 5.26 eV for O on Sc (4−, spin 1/2), 6.75 eV for O on Ga (5−), 2.91 eV for the Sc vacancy (2−, spin 1/2), 4.39 eV for O on Mg (3−, spin 1/2), 3.30 eV for interstitial O (2−), 6.68 eV for O on Ga (4−, spin 1/2), 5.79 eV for O on Sc (3−), 3.98 eV for the Ga vacancy (2−, spin 1/2), 6.19 eV for O on Ga (3−), 7.41 eV for Ga on O (3−), 5.25 eV for O on Mg (2−), 3.31 eV for the Mg vacancy (−, spin 1/2), 6.71 eV for Ga on O (2−, spin 1/2), 7.39 eV for O on Sc (2−, spin 1/2), 7.80 eV for O on Ga (2−, spin 1/2), 12.09 eV for Sc on O (3−), 4.80 eV for interstitial O (−, spin 1/2), 6.22 eV for Ga on O (−), 6.87 eV for Mg on O (−, spin 1/2), 7.98 eV for O on Mg (−, spin 1/2), 8.95 eV for Sc on O (−), 9.81 eV for O on Sc (−, spin 1) and 10.65 eV for O on Ga (−). Where a defect costs more at a greater charge, by these energies it never takes that charge with the Fermi level in the gap. Mg on Sc (−) has 6 O at 2.09 Å, where Sc had 6 O at 2.09 Å.", "HSE06 often falls short in a gap this wide. DD-RSH-CAM, a hybrid whose exact exchange follows the crystal's screening in r²SCAN, puts the band edges 6.4 eV apart, by our DFT code and without spin–orbit coupling. In oxides that is often 0.5 eV or more too wide. With its edges in place of HSE06's, the same defects would give a p-type limit of 2.89 eV and an n-type limit of 1.71 eV. In our tests on four oxides and nitrides, published n-type limits lay within about 0.2 eV of DD-RSH-CAM's, and three p-type ones between the two hybrids'.", "O on Mg (4+), O on Mg (3+), O on Sc (3+), O on Ga (3+) and O on Ga (2+) are left out, since each doesn't hold that charge here, and takes electrons from the valence band or from distant atoms. Mg on O (2−), Sc on O (2−), Ga on Mg (−), Ga on Sc (2−) and Ga on Sc (−) are left out, since each doesn't hold that charge here, and gives electrons to the conduction band or to distant atoms. Whether a defect holds a charge was tested only in PBEsol or r²SCAN, so a state that is left out might be held with the Fermi level between r²SCAN's band edge and HSE06's. A hole or an electron in a wide orbital that is made of a band's own states is taken to move with that band's edge from r²SCAN to HSE06. The formation energies above include that change, which is 0.76 eV for Sc on O (−) and 0.76 eV for Sc on O (3−)."]}, "run_times": {"this_property": ["Our DFT code, r²SCAN single point (14 atoms, 4×4×4 k-mesh): 8 s on 4 vCPUs (Intel Xeon).", "Our DFT code, HSE06 single point with band energies (14 atoms, 45 k-points, bands at 2 k-points): 18 s on 16 vCPUs (AMD EPYC).", "Our DFT code, r²SCAN single point with band energies (14 atoms, 5×5×5 k-mesh, bands at 4 k-points): 10 s on 4 vCPUs (Intel Xeon).", "Our DFT code, r²SCAN DFPT Γ-point phonons, permittivity and Born charges with their ground state (14 atoms, 4×4×4 k-mesh, further k-points of its own for the field's response): 21 s on 16 vCPUs (AMD EPYC).", "pydefect, finite-size charge corrections, 199 runs: 1 to 5 s each on 4 vCPUs, summing to 5.7 min.", "Our DFT code, r²SCAN DFPT permittivity and Born charges with their ground state (14 atoms, 4×4×4 k-mesh, further k-points of its own for the field's response): 10 s on 16 vCPUs (AMD EPYC).", "Our DFT code, RPA@r²SCAN dielectric matrix at one q-point with its ground state (14 atoms, 4 k-points, 636 empty bands, 150 eV screening cutoff): 10 s on 16 vCPUs (Intel Xeon).", "Our DFT code, DD-RSH-CAM single point (14 atoms, 45 k-points): 23 s on 16 vCPUs (Intel Xeon).", "Our DFT code, DD-RSH-CAM's screened stand-in single point with band energies (14 atoms, 45 k-points, bands at 2 k-points): 34 s on 16 vCPUs (Intel Xeon).", "Its runs, timed or not, include those on the perfect crystal, and any on an element, but not those behind its hull of competing phases."]}}